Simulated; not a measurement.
{"formula": "Y6Ru5Zn", "space_group": "Immm", "property": "electric field gradients and quadrupole couplings", "method": {"name": "r²SCAN", "program": "dft", "known_error": "In our tests on 74 crystals, 83 quadrupole couplings of various elements lay typically 10% from the measured ones, and within 25% four times in five, though small ones can be far off."}, "notes": ["The gradients are for atoms at rest. Vzz is the tensor's principal value of largest size. A coupling is the size of eQVzz/h, for the isotope's tabulated quadrupole moment Q (Stone, IAEA, INDC(NDS)-0833, 2021). A site's number counts its element's sites in the structure's order."], "caution": "Some of these results are doubtful; see the notes after them.", "structure": {"cell": {"a": 4.84, "b": 6.851, "c": 14.434}, "sites": [["Y", "4g", 0, 0.2405, 0], ["Y", "8l", 0, 0.2547, 0.3297], ["Ru", "2b", 0, 0.5, 0.5], ["Ru", "4i", 0, 0, 0.1663], ["Ru", "4j", 0.5, 0, 0.3354], ["Zn", "2c", 0.5, 0.5, 0]], "relaxed_in": "r²SCAN", "starting_structure": "a guess, made by putting other elements into another crystal's structure, and relaxing or resizing it with learned potentials"}, "values": {"sites": {"Y1": {"Vzz_1e21_V_per_m2": 1.99, "asymmetry": 0.69}, "Y2": {"Vzz_1e21_V_per_m2": 1.56, "asymmetry": 0.31}, "Ru1": {"Vzz_1e21_V_per_m2": 5.8, "asymmetry": 0.15, "isotope": "101Ru", "quadrupole_coupling_size_MHz": 64.5, "highest_NQR_line_MHz": 19.3}, "Ru2": {"Vzz_1e21_V_per_m2": 0.83, "asymmetry": 0.34, "isotope": "101Ru", "quadrupole_coupling_size_MHz": 9.21, "highest_NQR_line_MHz": 2.7}, "Ru3": {"Vzz_1e21_V_per_m2": -2.4, "asymmetry": 0.44, "isotope": "101Ru", "quadrupole_coupling_size_MHz": 26.7, "highest_NQR_line_MHz": 7.72}, "Zn": {"Vzz_1e21_V_per_m2": 1.31, "asymmetry": 0.14, "Vzz_axis": "along b", "isotope": "67Zn", "quadrupole_coupling_size_MHz": 3.86, "highest_NQR_line_MHz": 1.15}}}, "ground_state": {"method": "r²SCAN", "program": "dft", "energy_above_hull_meV_per_atom": 5, "magnetic_order": "none"}, "notes_on_the_results": {"notes": ["At Zn, a coarser mesh of k-points changes the gradient by 8%.", "At Y1, Y2, Ru1, Ru2 and Ru3, a coarser mesh of k-points may change the gradient by up to a quarter, or by 0.04 × 10²¹ V/m² where it is small."]}, "run_times": {"this_property": ["r²SCAN single point with electric field gradients, 2 runs (12 atoms): 11 s (432 k-points) and 22 s (960 k-points) on 16 vCPUs (AMD EPYC)."]}}